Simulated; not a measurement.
{"series": "Ions by the loss of NCMe from MF3(NCMe), in the gas", "what_changes": "the central atom, M", "about": "These values are gathered from the members' own records, and the series may have further members that aren't given here. A pair of members is compared in the methods that have both. The methods disagree on it if two put it in opposite orders, each by more than any stated margin, and it's otherwise too close to tell if one is within that margin. Signs are counted likewise. A percentage is null where the mean size is within the margin. Agreement between methods doesn't show that they're right.", "quantities": [{"quantity": "the threshold at 0 K of dissociative ionisation, in eV", "methods_and_checks": ["A threshold is the least energy that an electron has to bring for the parts at rest, with no barrier or resonance calculated, and a negative one means that the step gives out energy. Single points in PySCF, in a triple-zeta basis with diffuse functions (quadruple zeta for CCSD(T)), on ωB97X-D3(BJ) structures, with a shared spin–orbit shift and, unless the value is vertical, zero-point energy. A member may never have been made. Each ion has the lowest form that any start reached. Other isomers weren't searched for, and may lie lower. The check that follows covers only the members that are marked as within it. On 16 measured thresholds of dissociative ionisation (of halomethanes, three hydrides and three carbonyls), ωB97M-V is off by a mean of 0.25 eV (2.1%), which passes the limit of 3% that was set beforehand, as do its trends."], "members": [{"member": "e⁻ + BF3(NCMe) → BF3⁺ + MeCN + 2 e⁻", "note": "ωB97M-V is 0.39 eV from CCSD(T) for this value, so the main value is unsure.", "ωB97M-V": 15.53, "PBE0-D3(BJ)": 15.4, "r²SCAN-D4": 15.15, "B2GP-PLYP-D3(BJ)": 15.75, "CCSD(T)": 15.91}, {"member": "e⁻ + AlF3(NCMe) → AlF3⁺ + MeCN + 2 e⁻", "note": "ωB97M-V is 0.41 eV from CCSD(T) for this value, so the main value is unsure.", "ωB97M-V": 15.49, "PBE0-D3(BJ)": 15.34, "r²SCAN-D4": 15.16, "B2GP-PLYP-D3(BJ)": 15.75, "CCSD(T)": 15.9}, {"member": "e⁻ + GaF3(NCMe) → GaF3⁺ + MeCN + 2 e⁻", "note": "ωB97M-V is 0.40 eV from CCSD(T) for this value, so the main value is unsure.", "ωB97M-V": 14.98, "PBE0-D3(BJ)": 14.82, "r²SCAN-D4": 14.68, "B2GP-PLYP-D3(BJ)": 15.27, "CCSD(T)": 15.38}, {"member": "e⁻ + InF3(NCMe) → InF3⁺ + MeCN + 2 e⁻", "ωB97M-V": 14.06, "PBE0-D3(BJ)": 13.87, "r²SCAN-D4": 13.7, "B2GP-PLYP-D3(BJ)": 14.33, "CCSD(T)": 14.38}], "agreement": {"margin": 0.05, "all methods": {"on_each_member's_sign": {"agree": 4, "disagree": 0}, "on_each_pair's_order": {"agree": 5, "disagree": 0, "too_close_to_tell": 1}}, "PBE0-D3(BJ) against ωB97M-V": {"on_each_member's_sign": {"agree": 4, "disagree": 0}, "on_each_pair's_order": {"agree": 5, "disagree": 0, "too_close_to_tell": 1}, "mean_difference": -0.158, "mean_absolute_difference_as_percent_of_the_mean_size": 1.0, "mean_absolute_difference_in_changes_between_members_as_percent_of_their_mean_size": 3.9}, "r²SCAN-D4 against ωB97M-V": {"on_each_member's_sign": {"agree": 4, "disagree": 0}, "on_each_pair's_order": {"agree": 5, "disagree": 0, "too_close_to_tell": 1}, "mean_difference": -0.343, "mean_absolute_difference_as_percent_of_the_mean_size": 2.3, "mean_absolute_difference_in_changes_between_members_as_percent_of_their_mean_size": 5.5}, "B2GP-PLYP-D3(BJ) against ωB97M-V": {"on_each_member's_sign": {"agree": 4, "disagree": 0}, "on_each_pair's_order": {"agree": 5, "disagree": 0, "too_close_to_tell": 1}, "mean_difference": 0.26, "mean_absolute_difference_as_percent_of_the_mean_size": 1.7, "mean_absolute_difference_in_changes_between_members_as_percent_of_their_mean_size": 4.5}, "CCSD(T) against ωB97M-V": {"on_each_member's_sign": {"agree": 4, "disagree": 0}, "on_each_pair's_order": {"agree": 5, "disagree": 0, "too_close_to_tell": 1}, "mean_difference": 0.378, "mean_absolute_difference_as_percent_of_the_mean_size": 2.5, "mean_absolute_difference_in_changes_between_members_as_percent_of_their_mean_size": 5.9}}}, {"quantity": "the threshold at 0 K of dissociative attachment, with the electron on what remains, in eV", "methods_and_checks": ["A threshold is the least energy that an electron has to bring for the parts at rest, with no barrier or resonance calculated, and a negative one means that the step gives out energy. Single points in PySCF, in a triple-zeta basis with diffuse functions (quadruple zeta for CCSD(T)), on ωB97X-D3(BJ) structures, with a shared spin–orbit shift and, unless the value is vertical, zero-point energy. A member may never have been made. Each ion has the lowest form that any start reached. Other isomers weren't searched for, and may lie lower. Thresholds of attachment aren't checked against measurements."], "members": [{"member": "e⁻ + BF3(NCMe) → BF3⁻ + MeCN", "ωB97M-V": 0.89, "PBE0-D3(BJ)": 0.78, "r²SCAN-D4": 0.74, "B2GP-PLYP-D3(BJ)": 0.89, "CCSD(T)": 0.93}, {"member": "e⁻ + AlF3(NCMe) → AlF3⁻ + MeCN", "ωB97M-V": 0.5, "PBE0-D3(BJ)": 0.31, "r²SCAN-D4": 0.33, "B2GP-PLYP-D3(BJ)": 0.44, "CCSD(T)": 0.41}, {"member": "e⁻ + GaF3(NCMe) → GaF3⁻ + MeCN", "ωB97M-V": -0.7, "PBE0-D3(BJ)": -0.71, "r²SCAN-D4": -0.74, "B2GP-PLYP-D3(BJ)": -0.6, "CCSD(T)": -0.59}, {"member": "e⁻ + InF3(NCMe) → InF3⁻ + MeCN", "ωB97M-V": -1.35, "PBE0-D3(BJ)": -1.38, "r²SCAN-D4": -1.42, "B2GP-PLYP-D3(BJ)": -1.32, "CCSD(T)": -1.31}], "agreement": {"margin": 0.05, "all methods": {"on_each_member's_sign": {"agree": 4, "disagree": 0}, "on_each_pair's_order": {"agree": 6, "disagree": 0}}, "PBE0-D3(BJ) against ωB97M-V": {"on_each_member's_sign": {"agree": 4, "disagree": 0}, "on_each_pair's_order": {"agree": 6, "disagree": 0}, "mean_difference": -0.085, "mean_absolute_difference_as_percent_of_the_mean_size": 9.9, "mean_absolute_difference_in_changes_between_members_as_percent_of_their_mean_size": 7.8}, "r²SCAN-D4 against ωB97M-V": {"on_each_member's_sign": {"agree": 4, "disagree": 0}, "on_each_pair's_order": {"agree": 6, "disagree": 0}, "mean_difference": -0.107, "mean_absolute_difference_as_percent_of_the_mean_size": 12.5, "mean_absolute_difference_in_changes_between_members_as_percent_of_their_mean_size": 5.9}, "B2GP-PLYP-D3(BJ) against ωB97M-V": {"on_each_member's_sign": {"agree": 4, "disagree": 0}, "on_each_pair's_order": {"agree": 6, "disagree": 0}, "mean_difference": 0.0175, "mean_absolute_difference_as_percent_of_the_mean_size": 5.5, "mean_absolute_difference_in_changes_between_members_as_percent_of_their_mean_size": 6.4}, "CCSD(T) against ωB97M-V": {"on_each_member's_sign": {"agree": 4, "disagree": 0}, "on_each_pair's_order": {"agree": 6, "disagree": 0}, "mean_difference": 0.025, "mean_absolute_difference_as_percent_of_the_mean_size": 8.1, "mean_absolute_difference_in_changes_between_members_as_percent_of_their_mean_size": 7.6}}}]}